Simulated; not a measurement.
{"formula": "La2Ti2O5S2", "space_group": "I4/mmm", "property": "dielectric response", "method": {"name": "r²SCAN perturbation theory, at 0 K", "program": "dft", "known_error": "In our tests against measurements, in r²SCAN, electronic permittivities over 5, in transition metals' compounds, were typically 16% too high (12 crystals)."}, "notes": ["In our tests on crystals that have gaps under 1.5 eV and no Pb or Bi, the electronic permittivity was up to 40% off.", "The indices and the reflectance, at normal incidence, hold well below the gap and above the vibrations, and the polarisability is by Clausius and Mossotti's relation. A single permittivity is a mean over directions, and the single index and the reflectance follow from the mean electronic permittivity. The principal indices are listed lowest first, and the birefringence is their spread.", "Tensors have x along a and y in the plane of a and b, and a Born tensor is that of the atom at its site's listed position, with a row for each direction of the field. An element's sites are numbered in the structure's order.", "The listed frequencies are harmonic, at Γ and transverse, with each degenerate set given once, and a negative one is imaginary. Stability away from Γ wasn't calculated.", "The remaining notes are on the crystal's structure and ground state.", "The gap in r²SCAN is typically 20 to 30% too narrow, by our tests."], "caution": "Some of these results are doubtful; see the notes after them.", "structure": {"cell": {"a": 3.895, "c": 23.469}, "sites": [["La", "4e", 0, 0, 0.3356], ["Ti", "4e", 0, 0, 0.0763], ["O", "2a", 0, 0, 0], ["O", "8g", 0, 0.5, 0.0942], ["S", "4e", 0, 0, 0.2019]], "relaxed_in": "r²SCAN", "starting_structure": "a calculated one from the Alexandria database"}, "values": {"static_permittivity": null, "electronic_permittivity": 6.22, "ionic_permittivity": null, "refractive_index": 2.49, "principal_refractive_indices": [2.48, 2.5, 2.5], "birefringence": 0.019, "reflectance_below_the_gap": 0.183, "electronic_polarisability_Å3_per_formula_unit": 27.0, "static_permittivity_tensor": null, "electronic_permittivity_tensor": [[6.25, 0, 0], [0, 6.25, 0], [0, 0, 6.15]], "born_charges_e": [{"site": "La", "mean": 3.98, "tensor": [[4.22, 0, 0], [0, 4.22, 0], [0, 0, 3.5]]}, {"site": "Ti", "mean": 6.65, "tensor": [[6.41, 0, 0], [0, 6.41, 0], [0, 0, 7.14]]}, {"site": "O1", "mean": -3.35, "tensor": [[-0.83, 0, 0], [0, -0.83, 0], [0, 0, -8.38]]}, {"site": "O2", "mean": -3.19, "tensor": [[-2.1, 0, 0], [0, -5.43, 0], [0, 0, -2.04]]}, {"site": "S", "mean": -2.58, "tensor": [[-2.68, 0, 0], [0, -2.68, 0], [0, 0, -2.37]]}], "infrared_active_frequencies_cm-1": [-91, 162, 178, 204, 235, 248, 427, 453, 886], "permittivity_that_each_adds": null, "other_optical_frequencies_cm-1": [-86, 61, 116, 198, 262, 264, 287, 300, 351, 451, 571], "highest_polar_longitudinal_frequency_cm-1": 1025}, "ground_state": {"method": "r²SCAN", "program": "dft", "energy_above_hull_meV_per_atom": 6, "magnetic_order": "none"}, "notes_on_the_results": {"notes": ["The least direct gap is only 1.26 eV in r²SCAN, whose gaps are usually too narrow, so the electronic permittivity and the figures that grow with it may be too large. In our tests r²SCAN's ε∞ was 7% above measurement in GaAs, but 29% in Cu₂O, whose band edge has d states.", "The static permittivity is too unsure to count as a result. A vibration at Γ is imaginary, at 91i cm⁻¹, so in r²SCAN the crystal would distort, unless zero-point motion or heat holds it. The ions' response holds only at a minimum. Moving the atoms along the vibration at 91i cm⁻¹ would lower the space group to Imm2 or Fmm2, or further, depending on how its components are combined. From the electrons and the real vibrations alone, the static permittivity would be 22.9 in the plane of a and b and 24.6 along c, with a mean of 23.4. That leaves out a polar vibration that came out imaginary or at zero, so a real crystal's value may be far higher for a field along that vibration's dipole.", "The lowest optical vibration's kinetic energy is 69% Ti and 24% O, and the highest one's 88% O and 10% Ti.", "By site, the lowest vibration's kinetic energy is 69% Ti and 24% O2.", "The structure's symmetry forbids piezoelectricity."]}, "run_times": {"this_property": ["r²SCAN DFPT Γ-point phonons, permittivity and Born charges with their ground state (11 atoms, 128 k-points, further k-points of its own for the field's response): 36 s on 16 vCPUs (AMD EPYC)."]}}